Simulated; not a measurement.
{"material": "amorphous SiO₂/largely crystalline HfO₂ with an oxide layer of 75% Zr and 25% Pb", "family": "dipole layers between amorphous silica and largely crystalline hafnia", "design": {"dopant": "Zr", "codopant": "Pb", "share": 25}, "added_cations_1e14_per_cm2": {"Pb": 1.81, "Zr": 5.44}, "method": "Learned potentials made this structure. NEP89 quenched the two films, and PET-MAD relaxed them, and then, with every mass set to 25 u, melted the middle of the stack at 5000 K, held it at 3200 K for 4.5 ps, cooled it to 1400 K in 9 ps and then to 100 K, and relaxed it. r²SCAN at 500 eV (PAW, Γ point, dipole correction) then relaxed it for up to 12 steps, towards 0.12 eV/Å. Atoms tagged 0 stayed where the potentials put them, and those tagged 2 moved as one body. The undoped stacks' and crystalline oxides' values were calculated beforehand in the DFT code, with the same PAW files. A threshold shift is the vacuum step of a blank, which is the same stack with a layer of HfO₂, less this stack's.", "check_against_measurements": "This method missed its check: for six elements, differences between mean shifts were 0.32 V off, where 0.25 was allowed and predicting no change gives 0.44. That supports a large change's direction, and not its size. The other quantities are unchecked. No measured shift was compared for Pb. No measured shift was compared for Zr.", "limits": "There is no silicon channel, gate metal or fixed charge, and the layer was put at the interface by hand. The potentials have no explicit long-range electrostatics. PET-MAD's energies favour large dipoles more than r²SCAN's do, so it probably exaggerates differences between layers. The slab's free faces can set its gap. The melt's height is fixed by an assumed volume for each oxide, which the added thickness mostly repeats.", "note": "This is one small glass. Its step scatters from glass to glass by 0.6 to 1.2 V, depending on the layer, so only the mean of many is a prediction. A state's shares are as the DFT code divides it among the atoms, and another division would give other shares.", "zero_of_the_shifts": "The blank only adds HfO₂ to HfO₂, which should shift nothing, yet its vacuum step lies 0.26 ± 0.05 V from that of the stack with no layer, for an unknown cause. So the zero of these shifts is unsure by about that much, and those from the blank were mostly more negative than the measured ones. This layer's mean shift is negative from the blank and positive from the stack with no layer, so the calculation doesn't show which way it moves a threshold.", "threshold_shift_of_all_cells_V": {"mean": -0.246, "standard_error": 0.059, "cells": 128, "mean_from_the_stack_with_no_layer": 0.019}, "r2SCAN": {"vacuum_step_hafnia_less_silica_eV": -1.639, "slab_gap_eV": 3.971, "highest_filled_state_shares": {"Si": 0.01, "O": 0.76, "Hf": 0.03, "Zr": 0.01, "Pb": 0.19}, "lowest_empty_state_shares": {"Si": 0.02, "O": 0.29, "Hf": 0.01, "Zr": 0.68, "Pb": 0.0}, "threshold_shift_V": -0.145, "largest_force_left_eV_per_angstrom": 0.117, "dopants": {"Pb": {"effective_coordination_number": 4.03, "oxygen_bond_angstrom": 2.467, "share_of_its_oxygens_on_Si": 0.44, "share_of_its_oxygens_on_Hf": 0.56}, "Zr": {"effective_coordination_number": 4.68, "oxygen_bond_angstrom": 2.045, "share_of_its_oxygens_on_Si": 0.52, "share_of_its_oxygens_on_Hf": 0.33}}, "Si_O_Si_bridges": 40, "oxygens_on_one_Si": 16, "O_O_bonds": 0}, "structure_from_the_learned_potentials": {"cell_angstrom": [10.5, 10.5, 29.0], "elements": "Si Si Si O O Si O Si O O O O O Si O Si O Si O O O Si O O Si O O O O O Si Si Si O Si Si O Si O O O O Si O Si O O O O O Si Si O O O Si Si O O O Si O O Si O O O O O O O O O O Hf O Hf Hf Hf O O Hf O O O O O O Hf Hf O Hf Hf O O Hf Hf O O Hf Hf Hf O O O Hf O Hf O Hf Hf O O O O O Hf O O Hf O O O O O O O O O O Hf O O O O O Hf O O Hf O O O Hf O O O O Zr O Zr O O O O O Zr Zr O O Zr Zr O Pb Pb O", "tags": "0111111110000101010111011111001000110011111001111100000000010000100101112111222211211221122121221212212121112212111211221111212112112221212222211111111111111111111111", "positions_angstrom": [[6.223, 4.49, 6.39], [5.911, 4.352, 9.503], [9.625, 1.517, 10.49], [4.1, 1.813, 12.691], [7.588, 9.64, 16.379], [0.26, 6.157, 10.729], [0.558, 5.253, 9.383], [2.452, 7.205, 16.617], [9.394, 5.768, 11.404], [4.187, 0.811, 5.74], [7.568, 8.087, 5.842], [6.368, 3.982, 7.918], [7.666, 4.291, 5.642], [2.354, 6.583, 12.984], [9.73, 7.758, 7.323], [3.313, 1.086, 13.984], [4.166, 2.169, 7.934], [8.753, 0.843, 13.368], [9.373, 4.705, 7.577], [9.382, 1.664, 12.101], [4.889, 9.616, 12.271], [3.812, 8.757, 11.398], [4.89, 8.663, 6.195], [3.535, 7.079, 15.437], [6.522, 9.694, 12.21], [5.087, 5.762, 9.288], [6.665, 7.219, 10.807], [6.835, 9.906, 10.639], [3.679, 10.112, 8.033], [10.27, 10.38, 7.05], [7.4, 10.499, 9.249], [9.988, 9.17, 8.064], [6.169, 7.696, 6.65], [6.127, 0.39, 8.215], [5.651, 7.256, 9.578], [3.92, 2.289, 11.108], [9.416, 6.224, 5.293], [9.2, 7.764, 5.788], [10.104, 2.955, 9.91], [2.41, 2.896, 11.204], [3.504, 7.463, 12.331], [9.584, 9.967, 13.72], [0.989, 9.277, 10.292], [8.571, 9.499, 8.741], [10.389, 3.931, 8.589], [4.419, 8.237, 9.996], [8.232, 1.322, 9.674], [7.112, 4.554, 10.548], [2.396, 9.486, 11.05], [7.175, 8.444, 12.99], [9.216, 4.729, 5.947], [3.746, 9.859, 6.413], [6.428, 7.874, 8.274], [5.076, 3.48, 5.785], [2.205, 9.547, 5.873], [0.645, 10.102, 5.717], [0.906, 2.618, 6.048], [0.977, 9.071, 8.684], [0.717, 1.18, 5.245], [4.899, 3.341, 10.353], [3.995, 2.358, 6.314], [5.842, 6.102, 6.352], [2.51, 2.918, 5.922], [4.596, 0.791, 8.696], [4.213, 0.926, 10.247], [0.59, 2.769, 7.668], [10.373, 3.712, 5.371], [0.095, 0.162, 10.464], [10.183, 8.895, 5.022], [1.495, 5.718, 11.806], [7.176, 0.48, 13.05], [0.397, 7.806, 10.75], [9.782, 4.65, 22.156], [3.038, 5.219, 13.636], [8.089, 5.034, 18.343], [0.581, 3.398, 16.864], [1.033, 0.515, 22.449], [6.282, 8.424, 23.546], [2.778, 3.177, 23.548], [6.282, 9.897, 22.157], [9.724, 0.81, 18.22], [9.93, 1.939, 19.841], [6.281, 1.925, 21.963], [0.973, 0.579, 20.303], [6.416, 1.071, 17.942], [4.53, 1.88, 23.921], [1.032, 1.885, 23.921], [4.562, 0.684, 20.374], [6.094, 1.894, 19.732], [9.781, 3.179, 23.548], [2.783, 9.9, 22.162], [9.855, 7.525, 19.784], [6.278, 3.176, 23.548], [4.258, 2.929, 19.195], [1.032, 7.133, 23.922], [9.785, 8.428, 23.55], [0.784, 9.235, 14.664], [2.782, 1.928, 21.963], [3.366, 7.502, 17.973], [4.531, 0.514, 22.448], [4.529, 5.762, 22.441], [7.932, 9.975, 18.345], [6.285, 7.174, 21.959], [4.618, 6.223, 20.253], [8.027, 1.881, 23.919], [0.832, 9.961, 17.991], [8.594, 4.904, 16.402], [2.788, 1.605, 19.768], [8.032, 7.131, 23.915], [1.031, 5.767, 22.445], [6.471, 7.427, 19.883], [1.028, 4.328, 23.975], [8.562, 6.326, 13.94], [6.606, 3.742, 19.045], [1.286, 2.986, 19.546], [4.53, 4.322, 23.969], [0.818, 4.646, 18.411], [0.953, 5.939, 20.318], [9.788, 1.93, 21.964], [2.782, 8.426, 23.548], [2.667, 0.362, 18.226], [1.697, 8.674, 16.485], [0.608, 0.349, 16.0], [7.976, 0.988, 20.194], [8.03, 4.323, 23.97], [8.074, 6.076, 20.272], [9.784, 9.9, 22.161], [8.134, 8.632, 20.055], [2.079, 2.246, 14.24], [6.281, 4.647, 22.156], [2.659, 6.924, 19.809], [6.053, 9.03, 18.788], [4.533, 7.129, 23.915], [2.78, 7.177, 21.961], [9.792, 7.179, 21.962], [9.647, 8.811, 18.157], [8.03, 5.762, 22.444], [1.264, 8.404, 19.488], [2.778, 4.65, 22.16], [8.031, 0.512, 22.448], [4.534, 9.57, 23.973], [8.03, 9.572, 23.974], [1.034, 9.576, 23.978], [4.809, 4.767, 18.488], [9.819, 7.888, 15.507], [1.264, 7.378, 13.839], [6.366, 6.199, 18.281], [4.363, 1.054, 15.202], [1.82, 3.805, 12.892], [0.23, 4.116, 14.112], [7.471, 5.92, 12.047], [9.406, 3.695, 19.092], [5.017, 4.459, 16.51], [8.896, 1.831, 14.651], [1.336, 6.018, 16.648], [6.025, 5.291, 13.36], [0.259, 2.261, 15.392], [7.909, 8.273, 14.897], [6.368, 7.218, 15.555], [9.835, 6.139, 18.348], [5.114, 5.848, 14.993], [9.93, 5.8, 15.237], [2.786, 5.148, 18.72], [6.255, 2.125, 15.823], [4.603, 9.583, 17.104], [2.403, 10.24, 13.858]]}, "structure_after_r2SCAN": {"cell_angstrom": [10.5, 10.5, 29.0], "elements": "Si Si Si O O Si O Si O O O O O Si O Si O Si O O O Si O O Si O O O O O Si Si Si O Si Si O Si O O O O Si O Si O O O O O Si Si O O O Si Si O O O Si O O Si O O O O O O O O O O Hf O Hf Hf Hf O O Hf O O O O O O Hf Hf O Hf Hf O O Hf Hf O O Hf Hf Hf O O O Hf O Hf O Hf Hf O O O O O Hf O O Hf O O O O O O O O O O Hf O O O O O Hf O O Hf O O O Hf O O O O Zr O Zr O O O O O Zr Zr O O Zr Zr O Pb Pb O", "tags": "0111111110000101010111011111001000110011111001111100000000010000100101112111222211211221122121221212212121112212111211221111212112112221212222211111111111111111111111", "positions_angstrom": [[6.223, 4.49, 6.39], [5.95, 4.362, 9.476], [9.645, 1.534, 10.462], [3.944, 2.067, 12.607], [7.59, 9.722, 16.135], [0.393, 6.133, 10.691], [0.634, 5.25, 9.321], [2.557, 7.351, 16.294], [9.572, 5.637, 11.394], [4.187, 0.811, 5.74], [7.568, 8.087, 5.842], [6.368, 3.982, 7.918], [7.666, 4.291, 5.642], [2.453, 6.616, 12.974], [9.73, 7.758, 7.323], [3.285, 1.144, 13.876], [4.166, 2.169, 7.934], [8.709, 0.949, 13.305], [9.373, 4.705, 7.577], [9.402, 1.735, 12.06], [4.831, 9.812, 12.249], [3.844, 8.83, 11.397], [4.89, 8.663, 6.195], [3.531, 7.238, 15.011], [6.46, 9.904, 12.168], [5.153, 5.791, 9.352], [6.864, 7.182, 10.768], [6.802, 9.976, 10.602], [3.679, 10.112, 8.033], [10.27, 10.38, 7.05], [7.413, 10.526, 9.221], [9.988, 9.17, 8.064], [6.169, 7.696, 6.65], [6.127, 0.39, 8.215], [5.751, 7.274, 9.621], [3.865, 2.379, 10.974], [9.416, 6.224, 5.293], [9.2, 7.764, 5.788], [10.115, 2.976, 9.902], [2.358, 2.988, 10.967], [3.594, 7.531, 12.334], [9.479, 10.026, 13.609], [0.99, 9.271, 10.282], [8.571, 9.499, 8.741], [10.389, 3.931, 8.589], [4.556, 8.282, 10.063], [8.265, 1.338, 9.63], [7.221, 4.459, 10.446], [2.418, 9.476, 10.981], [7.092, 8.656, 12.919], [9.216, 4.729, 5.947], [3.746, 9.859, 6.413], [6.428, 7.874, 8.274], [5.076, 3.48, 5.785], [2.205, 9.547, 5.873], [0.645, 10.102, 5.717], [0.906, 2.618, 6.048], [0.977, 9.071, 8.684], [0.717, 1.18, 5.245], [4.923, 3.385, 10.308], [3.995, 2.358, 6.314], [5.842, 6.102, 6.352], [2.51, 2.918, 5.922], [4.596, 0.791, 8.696], [4.195, 0.967, 10.236], [0.59, 2.769, 7.668], [10.373, 3.712, 5.371], [0.099, 0.16, 10.477], [10.183, 8.895, 5.022], [1.672, 5.752, 11.721], [7.116, 0.709, 12.951], [0.405, 7.793, 10.734], [9.928, 4.877, 21.801], [3.168, 5.221, 13.544], [8.231, 5.217, 18.026], [0.845, 3.495, 16.705], [1.179, 0.742, 22.094], [6.428, 8.65, 23.191], [2.924, 3.403, 23.193], [6.428, 10.124, 21.802], [9.852, 1.092, 17.845], [10.082, 2.157, 19.504], [6.427, 2.151, 21.608], [1.103, 0.76, 19.929], [6.659, 1.325, 17.612], [4.676, 2.107, 23.566], [1.177, 2.112, 23.566], [4.689, 0.911, 20.021], [6.225, 2.112, 19.38], [9.927, 3.405, 23.193], [2.929, 10.127, 21.807], [9.999, 7.743, 19.433], [6.424, 3.402, 23.193], [4.414, 3.137, 18.816], [1.178, 7.36, 23.567], [9.93, 8.654, 23.195], [0.779, 9.333, 14.477], [2.928, 2.154, 21.608], [3.577, 7.542, 17.578], [4.677, 0.74, 22.093], [4.675, 5.988, 22.086], [8.078, 10.209, 18.09], [6.43, 7.4, 21.604], [4.778, 6.448, 19.906], [8.173, 2.107, 23.564], [1.008, 10.205, 17.715], [8.832, 4.906, 16.124], [2.933, 1.841, 19.382], [8.178, 7.357, 23.56], [1.177, 5.993, 22.09], [6.62, 7.631, 19.538], [1.173, 4.554, 23.62], [8.6, 6.458, 13.768], [6.731, 3.978, 18.748], [1.406, 3.222, 19.346], [4.676, 4.548, 23.614], [0.949, 4.848, 18.153], [1.078, 6.192, 19.979], [9.933, 2.156, 21.61], [2.928, 8.652, 23.193], [2.724, 0.719, 17.809], [1.791, 8.805, 16.231], [0.626, 0.439, 15.712], [8.121, 1.178, 19.864], [8.176, 4.549, 23.616], [8.227, 6.295, 19.929], [9.93, 10.126, 21.806], [8.267, 8.847, 19.744], [2.058, 2.27, 14.198], [6.426, 4.874, 21.801], [2.811, 7.135, 19.462], [6.178, 9.237, 18.47], [4.679, 7.355, 23.56], [2.926, 7.404, 21.606], [9.938, 7.406, 21.607], [9.782, 9.076, 17.877], [8.176, 5.989, 22.089], [1.45, 8.598, 19.106], [2.924, 4.876, 21.804], [8.177, 0.738, 22.093], [4.68, 9.797, 23.618], [8.176, 9.798, 23.619], [1.18, 9.802, 23.623], [4.933, 5.003, 18.188], [9.879, 7.988, 15.339], [1.227, 7.357, 13.706], [6.533, 6.413, 17.925], [4.435, 1.076, 14.984], [1.969, 3.778, 12.779], [0.34, 4.178, 13.931], [7.63, 5.791, 11.91], [9.549, 3.933, 18.83], [5.065, 4.656, 16.222], [8.843, 1.928, 14.587], [1.464, 6.145, 16.361], [6.151, 5.211, 13.2], [0.236, 2.405, 15.3], [7.981, 8.351, 14.675], [6.316, 7.383, 15.316], [9.948, 6.371, 17.993], [5.138, 5.94, 14.681], [10.094, 5.94, 14.969], [2.911, 5.312, 18.489], [6.283, 2.324, 15.523], [5.123, 9.374, 16.448], [2.4, 10.303, 13.639]]}, "run_times": ["melt and quench of 2 cells with the learned potential PET-MAD, 64 runs (166 atoms): 2,293 to 5,320 s each on 4 vCPUs (AMD EPYC, Intel Xeon).", "r²SCAN relaxation, 128 runs (166 atoms): 128 to 1,080 s each on 16 vCPUs (AMD EPYC, Intel Xeon).", "HSE06 single point, 4 runs (166 atoms): 468 to 737 s each on 16 vCPUs (AMD EPYC, Intel Xeon)."]}